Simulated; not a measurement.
{"formula": "C28H24N2S2", "space_group": "P-1", "property": "relaxed structure and formation energy", "method": {"name": "r²SCAN+rVV10", "program": "dft", "known_error": "On molecular and organic crystals with hydrogen in our tests, none with a Hubbard U, it put 14 formation energies 0.1 eV per atom below their measured enthalpies, and made volumes 5% too small, on average. Its competing phases and elements may have used any of our builds. Put on one zero, their energies agreed within 0.13 meV per atom in nine of ten, but about one magnetic run in fifty ended in another state."}, "notes": ["The hull is built from a list of measured and predicted phases of these elements, in the same method. Most of those were relaxed by a learned potential and then loosely by DFT, which in a few left the potential's cell as it was.", "The formation energy leaves out zero-point energy, which matters with so much hydrogen.", "The cohesive energy is relative to free atoms, and not to free molecules.", "An organic compound can lie far above the hull and still keep, since its bonds change only over high barriers.", "The groups are judged by their atoms' distances, and leave out bonds to metals.", "A label such as C1 counts that element's sites, in the structure's order.", "The formation energy is relative to graphite, H₂ molecules, N₂ molecules and orthorhombic S₈.", "Our list of phases has no other structure of this formula, so none was compared.", "In a crystal of molecules, the gap in r²SCAN+rVV10 was typically 35 to 45% narrower than by G₀W₀ in our tests."], "structure": {"cell": {"a": 7.12, "b": 7.722, "c": 11.433, "alpha": 90.65, "beta": 95.45, "gamma": 117.97}, "sites": [["C", "2i", 0.0329, 0.3134, 0.2918], ["C", "2i", 0.0184, 0.857, 0.6501], ["C", "2i", 0.0645, 0.5708, 0.6867], ["C", "2i", 0.1671, 0.9151, 0.5684], ["C", "2i", 0.2162, 0.8885, -0.0061], ["C", "2i", 0.2116, 0.6259, 0.6019], ["C", "2i", 0.2304, 0.705, 0.1712], ["C", "2i", 0.2457, 0.0599, 0.9421], ["C", "2i", 0.2593, 0.7982, 0.5439], ["C", "2i", 0.2771, 0.8924, 0.1137], ["C", "2i", 0.3104, 0.5066, 0.5735], ["C", "2i", 0.3376, 0.2369, 0.0094], ["C", "2i", 0.3713, 0.0707, 0.1808], ["C", "2i", 0.4034, 0.2426, 0.1287], ["H", "2i", 0.0576, 0.0544, 0.3304], ["H", "2i", 0.1467, 0.3532, 0.2278], ["H", "2i", 0.1467, 0.7506, 0.9409], ["H", "2i", 0.2104, 0.0499, 0.5243], ["H", "2i", 0.1961, 0.0554, 0.8491], ["H", "2i", 0.2112, 0.5908, 0.1067], ["H", "2i", 0.2479, 0.359, 0.6053], ["H", "2i", 0.3536, 0.7247, 0.2427], ["H", "2i", 0.3703, 0.8362, 0.4783], ["H", "2i", 0.3554, 0.3688, 0.9685], ["H", "2i", 0.4209, 0.0745, 0.274], ["H", "2i", 0.4798, 0.381, 0.1814], ["N", "2i", 0.4676, 0.5694, 0.5102], ["S", "2i", 0.0205, 0.3644, 0.7665]], "relaxed_in": "r²SCAN+rVV10", "before_relaxation": {"source": "a measured one from the Crystallography Open Database", "space_group": "P-1", "cell": {"a": 7.571, "b": 7.847, "c": 11.307, "alpha": 91.88, "beta": 92.12, "gamma": 117.23}, "sites": [["C", "2i", 0.0214, 0.3139, 0.2925], ["C", "2i", 0.0291, 0.8518, 0.6482], ["C", "2i", 0.0723, 0.5717, 0.6858], ["C", "2i", 0.1723, 0.9068, 0.566], ["C", "2i", 0.2146, 0.8926, 0.002], ["C", "2i", 0.216, 0.6254, 0.6005], ["C", "2i", 0.217, 0.706, 0.1762], ["C", "2i", 0.2514, 0.0625, 0.9504], ["C", "2i", 0.2635, 0.7941, 0.5419], ["C", "2i", 0.2693, 0.8926, 0.1193], ["C", "2i", 0.3145, 0.5077, 0.5712], ["C", "2i", 0.3433, 0.2324, 0.0151], ["C", "2i", 0.364, 0.0669, 0.1839], ["C", "2i", 0.4018, 0.2357, 0.1313], ["H", "2i", 0.0342, 0.0732, 0.3361], ["H", "2i", 0.1187, 0.3496, 0.2375], ["H", "2i", 0.152, 0.7772, 0.9568], ["H", "2i", 0.207, 0.0194, 0.527], ["H", "2i", 0.213, 0.0602, 0.871], ["H", "2i", 0.2131, 0.6101, 0.1183], ["H", "2i", 0.2643, 0.3844, 0.5983], ["H", "2i", 0.3143, 0.7236, 0.2398], ["H", "2i", 0.3588, 0.8307, 0.4855], ["H", "2i", 0.3664, 0.3461, 0.9805], ["H", "2i", 0.4024, 0.0704, 0.2633], ["H", "2i", 0.4674, 0.3522, 0.1751], ["N", "2i", 0.4662, 0.5695, 0.5101], ["S", "2i", 0.026, 0.3676, 0.7666]]}}, "values": {"formation_energy_eV_per_atom": 0.034, "energy_above_hull_meV_per_atom": 201, "cohesive_energy_eV_per_atom": 5.1, "band_gap_eV": 2.06, "gap_is_direct": false, "least_direct_gap_eV": 2.22, "density_g_per_cm3": 1.36, "volume_Å3_per_atom": 9.85, "magnetic_order": "none", "covalent_groups_of_non_metals_per_formula_unit": {"C28H24N2S2": 1}, "dimensions_of_bonding": 0, "is_polar": false, "nearest_neighbours_Å": {"C–H": 1.08, "C–N": 1.29, "C–C": 1.38, "C–S": 1.76}, "neighbours": {"C1, C2, C4, C5, C8, C9, C12, C13 and C14": "1 H at 1.08 to 1.09 Å and 2 C at 1.38 to 1.40 Å (C–C–C 119 to 121°)", "C3": "2 C at 1.40 and 1.42 Å (119° apart) and 1 S at 1.76 Å", "C6 and C10": "3 C at 1.39 to 1.50 Å", "C7": "2 H at 1.09 Å (110° apart), 1 C at 1.50 Å and 1 S at 1.83 Å (C–C–S 105°)", "C11": "1 H at 1.09 Å, 1 N at 1.29 Å and 1 C at 1.45 Å (N–C–C 122°)", "H1, H2, H3, H4, H5, H6, H7, H8, H9, H10, H11 and H12": "1 C at 1.08 to 1.09 Å", "N": "1 C at 1.29 Å and 1 N at 1.38 Å (C–N–N 112°)", "S": "2 C at 1.76 and 1.83 Å (105° apart)"}, "lowest_mixture_of_other_formulas": [{"formula": "C", "share_of_atoms": 0.429}, {"formula": "CH4", "space_group": "I-43m", "share_of_atoms": 0.357, "formation_energy_eV_per_atom": -0.258, "structure_is_from": "the Materials Project"}, {"formula": "(NH4)2S", "space_group": "Fm-3m", "share_of_atoms": 0.147, "formation_energy_eV_per_atom": -0.377, "structure_is_from": "OQMD"}, {"formula": "(NH4)2S5", "space_group": "P2_1/c", "share_of_atoms": 0.067, "formation_energy_eV_per_atom": -0.3, "structure_is_from": "the Materials Project"}], "energy_above_that_mixture_meV_per_atom": 201}, "measured": ["Measured at 297 K: a = 7.571 Å, b = 7.847 Å, c = 11.307 Å, α = 91.88°, β = 92.12° and γ = 117.23° (Hamaker and Oberts, Acta Crystallographica E, 2006; COD 2208908). The relaxed volume is 7.5% smaller. In the measured cell, the relaxed fractional coordinates put every atom but H within 0.13 Å of its measured place, and every H within 0.30 Å. A measured place of H is often rough, above all where it was found with X-rays, which hardly see H and put it too near the atom that it is bonded to."], "notes_on_the_results": {"notes": ["DFT reaches this structure both by itself and after a learned potential has taken the relaxation's first steps. No distortion of lower symmetry was looked for, except any that an order of spins or orbitals brings, so the crystal may be unstable against one.", "Its volume ends 7% smaller than in the measured structure from which it began. The calculation leaves out thermal and zero-point expansion.", "The strongest bonds, judged by their lengths, form separate C₂₈H₂₄N₂S₂ groups, and the shortest contact between those is H–H at 2.15 Å. Between atoms other than H it is C–C at 3.37 Å.", "No moments survive from a start with parallel spins.", "The band gap is indirect, from the zone-boundary point k = (0.5, 0, −0.5) to the zone-boundary point k = (0, 0, 0.5). The least direct gap lies at a point near k = (−0.04, 0.4, 0.18). Here k is in the reciprocal axes of the conventional cell."]}, "run_times": {"relaxation_and_ground_state": ["The learned potential PET-MAD, first guess at the structure, which DFT may not use (56 atoms): 39 s on 4 vCPUs (AMD EPYC).", "r²SCAN+rVV10 single point, 2 runs (56 atoms, 18 k-points, spin-polarised): 14 to 15 s each on 16 vCPUs (AMD EPYC).", "r²SCAN+rVV10 relaxation, 5 runs (56 atoms): from 9 s (18 k-points, 2 steps) to 32 s (18 k-points, 14 steps) on 16 vCPUs (AMD EPYC), summing to 98 s.", "r²SCAN+rVV10 single point with band energies, 3 runs (56 atoms, 18 k-points): from 11 s (bands at 15 k-points) to 33 s (bands at 89 k-points) on 16 vCPUs (AMD EPYC), summing to 63 s.", "Together these used 53 vCPU-minutes."]}}